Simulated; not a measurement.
{"formula": "LaTa7O19", "space_group": "P-6c2", "property": "effective masses", "method": {"name": "r²SCAN without spin–orbit coupling or phonons, as the bare bands' conductivity masses, averaged over each edge's carriers at 300 K", "program": "The DFT code and BoltzTraP2 26.3.1", "known_error": "We have no test on bands as narrow as its holes', whose masses depend strongly on the functional, and whose real carriers often hop as small polarons, while in our tests the electrons' masses of 12 semiconductors were 8% off HSE06's."}, "notes": ["A carrier's mass is the harmonic mean over directions.", "The distance to the next band is the least at one k-point, among the states within 0.1 eV of the edge.", "Spin–orbit coupling on its heavy atoms can change the masses markedly.", "The remaining notes are on the crystal's structure and ground state.", "In a wide-gap oxide of Ti, V, Nb, Ta, Mo or W, the gap in r²SCAN is typically 0 to 15% below the measured edge of absorption, by our tests.", "With spin–orbit coupling a gap in r²SCAN is usually too narrow, so it needn't be nearer the real one than the gap without."], "caution": "Some of these results are doubtful; see the notes after them.", "structure": {"cell": {"a": 6.243, "c": 20.029}, "sites": [["La", "2a", 0, 0, 0], ["Ta", "2c", "1/3", "2/3", 0], ["Ta", "12l", 0.0265, 0.3351, 0.1563], ["O", "4g", 0, 0, 0.1327], ["O", "4h", "1/3", "2/3", 0.1681], ["O", "6k", 0.0425, 0.2905, 0.25], ["O", "12l", 0.0977, 0.3888, 0.0575], ["O", "12l", 0.4206, 0.0877, 0.6538]], "relaxed_in": "r²SCAN", "starting_structure": "a calculated one from the Materials Project"}, "values": {"electron_mass_mₑ": 2.1, "electron_masses_by_direction_mₑ": {"in the ab plane": 4.3, "along c": 1.1}, "electron_density_of_states_mass_mₑ": 5.7, "effective_density_of_conduction_states_at_300_K_per_cm3": 3.4e+20, "conduction_bottom_at": "M", "distance_to_the_next_conduction_band_eV": 0.0, "hole_mass_mₑ": 10, "hole_masses_by_direction_mₑ": {"in the ab plane": 14, "along c": 6.8}, "hole_density_of_states_mass_mₑ": 9.3, "effective_density_of_valence_states_at_300_K_per_cm3": 7.1e+20, "valence_top_at": "K", "distance_to_the_next_valence_band_eV": 0.0}, "ground_state": {"method": "r²SCAN", "program": "dft", "energy_above_hull_meV_per_atom": 0, "magnetic_order": "none"}, "notes_on_the_results": {"notes": ["The conduction band comes within 0.02 eV of its bottom at K too.", "With spin–orbit coupling the valence top is at Γ, so the holes' masses may differ from these.", "The remaining notes are on the crystal's structure and ground state.", "The ground state's band edges weren't searched for again with spin–orbit coupling, so its gap with that may be too wide."]}, "run_times": {"this_property": ["r²SCAN single point with band energies, 6 runs (54 atoms, 32 k-points): from 19 s (bands at 16 k-points) to 4.4 min (bands at 320 k-points) on 16 vCPUs (AMD EPYC), summing to 15 min.", "BoltzTraP2, band interpolation and Boltzmann transport (54 atoms, 22 bands, 452 irreducible k-points): 17 s on 4 vCPUs (Intel Xeon).", "Together these used 4.0 vCPU-hours."]}}